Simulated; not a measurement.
{"formula": "Hf3Zr3AuSb2", "space_group": "P-62m", "property": "optical response and colour of a metal", "method": {"name": "r²SCAN", "program": "dft", "known_error": "In our tests on 21 metals, its reflectance near 633 nm missed the measured one by 4 percentage points in the median, but by 19 to 28 in copper, TiN and AuAl₂, and in an earlier test by 38 in VN."}, "notes": ["The spectrum is that of independent particles, without local fields or spin–orbit coupling. The free electrons' damping isn't calculated, but taken as 0.1 eV. The transitions between bands are smeared by 0.1 eV, and their lifetimes, which would smooth peaks and dips, are left out.", "A reflectance is a flat surface's at normal incidence, and the colour is that of its mirror reflection in daylight. They and ε are means over polarisations. The film is free-standing and has that mean ε, and the sunlight is AM1.5G. The sphere is far smaller than the wavelength, and a value for a range is a mean over photon energy.", "The lowest plasmon is taken as the first energy at which ε₁ rises through zero with an ε₂ under 2, or under 5 if that zero is sharp. The strongest peak of energy loss can lie far higher. Over 8 eV ε₁ often grazes zero, so the plasmon can be many eV wide, and another zero could have counted. Its energy hasn't been tested against measurement."], "values": {"unscreened_plasma_energy_of_free_electrons_eV": 3.03, "least_unscreened_plasma_energy_over_polarisations_eV": 1.47, "polarisation_of_plasmon_and_onset": "along c", "lowest_plasmon_eV": 16.42, "interband_onset_eV": null, "reflectance_percent": {"450 nm": 48, "550 nm": 53, "633 nm": 53, "650 nm": 55}, "permittivity_at_633_nm": {"ε1": 1.1, "ε2": 20}, "interband_ε2": {"0.5 eV": 39, "0.75 eV": 29, "1 eV": 28, "1.25 eV": 28, "1.5 eV": 30, "2 eV": 19, "3 eV": 12, "5 eV": 8.6}, "colour_CIELAB": {"L*": 78, "a*": -3, "b*": 5, "C*": 5}, "sunlight_absorbed_by_an_opaque_piece_percent": 45, "daylight_through_a_10_nm_film_percent": 23, "width_of_hyperbolic_range_eV": 0.0, "absorption_of_a_small_sphere_in_water_um2_per_um3": {"400 to 700 nm": 15, "700 to 1350 nm": 4.3}, "mean_interband_ε2_from_800_to_2500_nm": 29}, "structure": {"cell": {"a": 7.747, "c": 3.784}, "sites": [["Hf", "3f", 0.2517, 0, 0], ["Zr", "3g", 0.5934, 0, 0.5], ["Au", "1b", 0, 0, 0.5], ["Sb", "2c", "1/3", "2/3", 0]], "relaxed_in": "r²SCAN", "starting_structure": "a calculated one from the Open Quantum Materials Database"}, "ground_state": {"method": "r²SCAN", "program": "dft", "energy_above_hull_meV_per_atom": 0, "magnetic_order": "none"}, "notes_on_the_results": {"notes": ["The free electrons' plasma energy is 3.03 eV (1.5 across c and 4.8 along c). The plasmon is given for light polarised along c, where the crystal conducts best. That polarisation's ε₁ first rises through zero at 1.10 eV, but with an ε₂ of 20 that is too damped to count as a plasmon. The lowest zero that is sharp, or has little loss, is the plasmon at 16.42 eV.", "Up to 8 eV, the mean ε₂ of the transitions between bands has a local peak of 8.8 at 7.2 eV. For light polarised along c, the ε₂ of the transitions between bands is already over 1 at 0.3 eV, the lowest energy that is looked at, so no onset is given. A clear window, in which it stays under 1 just above the plasmon, is looked for only where the plasmon lies under 5 eV.", "At 633 nm, by axis, ε is 4.1 + 20i across c and −5.0 + 20i along c. Depending on the polarisation, it reflects 50% across c and 59% along c, a contrast of 9 points.", "The absorption of a small sphere of it in water has no strong, clear peak between 0.5 and 5 eV, but rises to 58 μm² per μm³ by 5 eV. The sphere's plasmon needs ε₁ near −3.5 and a small ε₂.", "From 0.3 eV, the lowest energy that is looked at, to 1.09 eV, ε₁ is negative for one polarisation and positive for another, and that is the widest of several such stretches. But to count as hyperbolic it has to be larger in size than ε₂ in both, and no such range is 0.05 eV wide. Within that stretch it comes nearest at 0.68 eV, where ε is 27 + 31i across c and −28 + 27i along c."]}, "run_times": {"this_property": ["r²SCAN single point with independent-particle optics (9 atoms, 432 k-points, 169 bands, k·p interpolation between the k-points): 2.3 min on 4 vCPUs (AMD EPYC)."]}}